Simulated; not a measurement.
{"formula": "Hf2Zr3Al", "space_group": "Pmc2_1", "property": "plasma frequency and Fermi velocity", "method": {"name": "r²SCAN", "program": "The DFT code and BoltzTraP2 26.3.1", "known_error": "In our tests on 28 metals, its plasma frequencies missed the measured ones by 13% in the median and were mostly too high, most of all in the magnets Fe and FeSn, at 1.7 and 2.6 times the measured."}, "notes": ["BoltzTraP2 interpolated the bands from 150 irreducible k-points. The sums over the Fermi surface are at 300 K, without spin–orbit coupling. The plasma frequency is Drude's, unscreened. All electrons are taken to have one mean free path λ, which isn't calculated. Correlations that make electrons heavier are left out."], "structure": {"cell": {"a": 5.061, "b": 9.35, "c": 5.53}, "sites": [["Hf", "2a", 0, 0.0866, 0], ["Hf", "2b", 0.5, 0.2639, 0.1427], ["Zr", "2a", 0, 0.2478, 0.4989], ["Zr", "2a", 0, 0.4343, 0.9329], ["Zr", "2b", 0.5, 0.0854, 0.6677], ["Al", "2b", 0.5, 0.4171, 0.6267]], "relaxed_in": "r²SCAN", "starting_structure": "a calculated one from the Alexandria database"}, "values": {"plasma_frequency_eV": 2.24, "rms_fermi_velocity_1e5_m_per_s": 2.04, "resistivity_times_mean_free_path_1e-16_ohm_m2": 21.4, "lowest_plasma_frequency_eV": 2.02, "highest_plasma_frequency_eV": 2.61, "resistivity_times_mean_free_path_along_best_axis_1e-16_ohm_m2": 16.2, "resistivity_times_mean_free_path_along_worst_axis_1e-16_ohm_m2": 25.9}, "ground_state": {"method": "r²SCAN", "program": "dft", "energy_above_hull_meV_per_atom": 84, "magnetic_order": "none"}, "notes_on_the_results": {"notes": ["The plasma frequency is 2.61 eV along c, 2.04 along a and 2.02 along b, with a root mean square of 2.24. On their own k-mesh, these sums have 1.00 states per eV and atom at the Fermi level.", "The resistivity times λ is 16.2 × 10⁻¹⁶ Ω m² along c, 24.9 along a and 25.9 along b, with a harmonic mean of 21.4."]}, "run_times": {"this_property": ["r²SCAN single point with band energies, 3 runs (12 atoms, 180 k-points): from 10 s (bands at 60 k-points) to 32 s (bands at 320 k-points) on 16 vCPUs (AMD EPYC), summing to 63 s.", "BoltzTraP2, band interpolation and Boltzmann transport, 2 runs (12 atoms): 2 s (9 bands, 60 irreducible k-points) and 2 s (10 bands, 150 irreducible k-points) on 4 vCPUs (AMD EPYC).", "Together these used 17 vCPU-minutes."]}}